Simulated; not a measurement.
{"formula": "C13H10N2O6", "space_group": "P-1", "property": "spin–orbit splittings at the band edges", "method": {"name": "r²SCAN with spin–orbit coupling", "program": "dft", "known_error": "In our tests on 11 semiconductors with no atom heavier than tellurium, r²SCAN's split-off energies were typically 5% under the measured ones (in Carrier and Wei, arXiv:cond-mat/0403409), while its gaps are usually too narrow, and its spin splittings have had only one test against measurement (Sakano et al., arXiv:1205.3005)."}, "notes": ["The bands, and so the gap, were made self-consistent with spin–orbit coupling, with no atom moved.", "The crystal has an inversion, which with time reversal keeps every level twofold, so no band's spins are split.", "Coordinates of k are in the reciprocal axes of the conventional cell.", "The remaining notes are on the crystal's structure and ground state.", "In a crystal of molecules, the gap in r²SCAN+rVV10 was typically 35 to 45% narrower than by G₀W₀ in our tests."], "values": {"r²SCAN_gap_without_the_coupling_eV": 2.42, "r²SCAN_gap_with_the_coupling_eV": 2.42, "valence_top_at": "zone-boundary point k = (0.5, 0, 0.5)", "conduction_bottom_at": "near k = (0.49, 0.48, −0.07)", "valence_spin_splitting_meV": 0, "valence_spin_splitting_coefficient_α_eV_Å": 0, "conduction_spin_splitting_meV": 0, "conduction_spin_splitting_coefficient_α_eV_Å": 0}, "structure": {"cell": {"a": 5.662, "b": 8.356, "c": 12.445, "alpha": 89.9, "beta": 85.53, "gamma": 86.41}, "sites": [["C", "2i", 0.0198, 0.301, 0.4394], ["C", "2i", 0.0588, 0.4521, 0.2733], ["C", "2i", 0.0768, 0.0461, 0.6564], ["C", "2i", 0.074, 0.5879, 0.6337], ["C", "2i", 0.0917, 0.2532, 0.9774], ["C", "2i", 0.1079, 0.8367, 0.3745], ["C", "2i", 0.1243, 0.7352, 0.4629], ["C", "2i", 0.2473, 0.2276, 0.416], ["C", "2i", 0.2856, 0.3796, 0.2537], ["C", "2i", 0.2971, 0.1409, 0.9381], ["C", "2i", 0.3288, 0.802, 0.3125], ["C", "2i", 0.3798, 0.2664, 0.3225], ["C", "2i", 0.4138, 0.8732, 0.2078], ["H", "2i", 0.0114, 0.4615, 0.7827], ["H", "2i", 0.04, 0.2249, 0.0613], ["H", "2i", 0.0621, 0.7589, 0.0686], ["H", "2i", 0.033, -0.0108, 0.7346], ["H", "2i", 0.1413, 0.3774, 0.9734], ["H", "2i", 0.2494, 0.5302, 0.6175], ["H", "2i", 0.2514, 0.0159, 0.9361], ["H", "2i", 0.3195, 0.1408, 0.4711], ["H", "2i", 0.4486, 0.1488, 0.9862], ["H", "2i", 0.4444, 0.7895, 0.6955], ["O", "2i", 0.2632, 0.0095, 0.6037], ["O", "2i", 0.2956, 0.9733, 0.1613], ["O", "2i", 0.3666, 0.5483, 0.1108], ["O", "2i", 0.3344, 0.6501, 0.4513], ["O", "2i", 0.3729, 0.1873, 0.8277], ["O", "2i", 0.3767, 0.6488, 0.8631], ["N", "2i", 0.4355, 0.4293, 0.1597], ["N", "2i", 0.4625, 0.6915, 0.3571]], "relaxed_in": "r²SCAN+rVV10", "starting_structure": "a measured one from the Crystallography Open Database"}, "ground_state": {"method": "r²SCAN+rVV10", "program": "dft", "energy_above_hull_meV_per_atom": 415, "magnetic_order": "none"}, "notes_on_the_results": {"notes": ["Without the coupling, neither edge is a threefold level that lies clear of the other bands, so no split-off energy is given.", "The remaining notes are on the crystal's structure and ground state.", "Its volume ends 6% smaller than in the measured structure from which it began. The calculation leaves out thermal and zero-point expansion."]}, "run_times": {"this_property": ["r²SCAN single point, 2 runs (62 atoms): 7 s (16 k-points) and 28 s (80 k-points) on 16 vCPUs (Intel Xeon).", "r²SCAN single point with band energies, 2 runs (62 atoms, 16 k-points): 17 s (bands at 45 k-points) and 36 s (bands at 75 k-points) on 16 vCPUs (Intel Xeon).", "r²SCAN+SOC single point with band energies (62 atoms, 16 k-points, with a search for the band edges over many further k-points): 46 s on 16 vCPUs (Intel Xeon).", "Together these used 36 vCPU-minutes."]}}